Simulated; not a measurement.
{"formula": "YRh2", "space_group": "Fd-3m", "property": "relaxed structure and ground state", "method": {"name": "BLYP", "program": "dft", "in_general": "The crystal is relaxed with density functional theory in a plane-wave PAW code, using BLYP, a GGA functional, with spin. DFT starts from a learned potential's guess (PET-MAD or PET-OMat) where that lies near the starting structure, and from the starting structure too where the guess goes far. A few collinear magnetic orders are tried wherever a moment survives, and the relaxation keeps the starting symmetry unless such an order lowers it. All this is at 0 K, for perfectly ordered crystals, without zero-point energy, spin–orbit coupling, a Hubbard U or long-range dispersion forces."}, "structure": {"origin_choice": 2, "cell": {"a": 7.66}, "sites": [["Y", "8a", 0.125, 0.125, 0.125], ["Rh", "16d", 0.5, 0.5, 0.5]], "relaxed_in": "BLYP", "starting_structure": "a measured one from the Crystallography Open Database", "before_relaxation": {"space_group": "Fd-3m", "origin_choice": 2, "cell": {"a": 7.488}, "sites": [["Y", "8a", 0.125, 0.125, 0.125], ["Rh", "16d", 0.5, 0.5, 0.5]]}}, "values": {"volume_Å3_per_atom": 18.72, "density_g_per_cm3": 8.71, "formation_energy_eV_per_atom": -0.814, "band_gap_eV": 0.0, "magnetic_order": "none"}, "measured": ["Measured at an unlisted temperature: a = 7.488 Å (Transactions of the American Society for Metals 53, 479, 1961; COD 1537870). The relaxed volume is 7.0% larger."], "notes_on_the_results": {"notes": ["Relaxed YRh₂: space group Fd-3m, 6 atoms in the primitive cell, 18.72 Å³ per atom, 8.71 g/cm³", "Neighbours: Y has 12 Rh at 3.18 Å and 4 Y at 3.32 Å. Rh has 6 Rh at 2.71 Å and 6 Y at 3.18 Å [icosahedron].", "Formation energy: −0.814 eV per atom, from hcp Y (space group P6_3/mmc) and fcc Rh (space group Fm-3m).", "Magnetism: no moments. No lower state came from starting with parallel spins.", "Band gap (BLYP): none, so it is a metal. The density of states at the Fermi level, averaged over about 0.1 eV, is 0.55 per eV per atom."]}, "run_times": {"this_calculation": ["BLYP single point, 5 runs (6 atoms): from 11 s (7×7×7 k-mesh, light settings) to 20 s (5×5×5 k-mesh, spin-polarised) on 4 vCPUs (Intel Xeon), summing to 71 s.", "BLYP relaxation (6 atoms, 7×7×7 k-mesh, 5 steps): 15 s on 4 vCPUs (Intel Xeon).", "BLYP single point with band energies (6 atoms, 432 k-points, bands at 72 k-points): 13 s on 4 vCPUs (Intel Xeon).", "Together these used 6.6 vCPU-minutes."]}}